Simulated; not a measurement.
{"title": "Zn dissolved in Os", "series": ["Guests in Os, on the host's site", "Zn in elemental metals, on the host's site"], "method": "Plane-wave PAW DFT in our DFT code, in a neutral periodic cell of the ideal crystal, of fixed size, at 0 K, with no zero-point energy or spin–orbit coupling. The learned potential PET-OMat-S 1.0 proposed starting structures, and gives none of the values. r²SCAN relaxed them with quicker settings: a 3×3×2 k-mesh, a smearing of 0.2 eV, coarser grids, larger cores for a host's late metals, and plane waves that fade out around 390 eV. r²SCAN's energies are single points at those structures, on a 6×6×5 mesh (interpolated from a coarser one) with that cutoff at 570 eV and a search for lower electronic and magnetic states, and are extrapolated from a smearing of 0.1 eV to none. PBEsol, RPBE and optB86b-vdW gave single points on the coarse mesh, with spin only where r²SCAN has moments and with those structures stretched to each one's own lattice, and take r²SCAN's correction for the mesh.", "definitions": "A solution energy is that of putting one guest atom in the crystal, and is positive where that costs energy. The guest comes from hexagonal close-packed Zn. A removed host atom joins the host. A relaxation volume is by how much the defect would swell the crystal at a fixed shape (which the bulk modulus also assumes), from the cell's pressure. The strain energy is roughly what that swelling would take off the solution energy, and hasn't been taken off. A route's highest saddle includes the making of any vacancy, and so is its activation energy in equilibrium, along its easiest direction. Routes and sites that aren't listed aren't compared, and may be lower.", "known_errors": "These solution energies haven't been checked against measurements. In metals, solutes' activation energies by vacancies were on average 6% off the measured ones, and their differences 74%. That misses our mark for the differences. In tests, a final mesh 1.6 times as dense moved 9 solution energies by 0.03 eV on average (0.9% of their size, and 0.06 eV at most). Cells of twice the size moved 15 solution energies by 0.05 eV on average (1.4% of their size, and 0.19 eV at most). VASP in our DFT code's place moved 9 solution energies by 0.01 eV on average (0.3% of their size, and 0.03 eV at most).", "host": {"name": "Os", "structure": "hexagonal close-packed", "space_group": "P6_3/mmc (194)", "r²SCAN lattice constants, Å": [2.738, 2.738, 4.318], "r²SCAN bulk modulus, GPa": 427, "supercell": "96 sites, at least 10.95 Å from their images"}, "sites": {"on the Os site": {"solution energy, eV": {"r²SCAN": 1.16, "PBEsol": 1.23, "RPBE": 1.19, "optB86b-vdW": 1.18}, "agreement": "r²SCAN, PBEsol, RPBE and optB86b-vdW put it from 1.16 to 1.23 eV, a spread of 6% of r²SCAN's value.", "in r²SCAN": {"guest's nearest atoms' distances, Å": {"Os": [2.7, 2.7, 2.7, 2.7, 2.7, 2.7, 2.76, 2.76, 2.76, 2.76, 2.76, 2.76]}, "guest's Bader charge, e": 0.49, "guest's Bader volume, Å³": 9.8, "guest's moment, μB": 0.0, "relaxation volume, Å³": 0.0, "those distances in the perfect crystal, Å": {"Os": [2.68, 2.68, 2.68, 2.68, 2.68, 2.68, 2.74, 2.74, 2.74, 2.74, 2.74, 2.74]}, "guest's distance from the site, Å": 0.0, "largest move of a host atom, Å": 0.03, "strain energy of the fixed cell, eV": 0.0, "atoms around the guest (x y z from it, Å)": "Os 1.37 -0.79 2.19; Os -1.37 -0.79 -2.19; Os 0.00 1.58 -2.19; Os 0.00 1.58 2.19; Os 1.37 -0.79 -2.19; Os -1.37 -0.79 2.19; Os 1.38 2.39 0.00; Os 1.38 -2.39 0.00; Os -1.38 2.39 0.00; Os 2.76 0.00 0.00; Os -1.38 -2.39 0.00; Os -2.76 0.00 0.00"}}}, "compared": {"each route's highest saddle over the guest on its lowest site, eV": {"by vacancies": {"r²SCAN": 5.85, "PBEsol": 6.09, "RPBE": 5.52, "optB86b-vdW": 5.8}}}, "run_times": ["r²SCAN relaxation of the perfect supercell, in our DFT code (96 atoms): 90 s on 16 vCPUs (AMD EPYC).", "r²SCAN single points at the full cutoff, on the fine mesh with a search for lower electronic states, and on the coarse mesh, in our DFT code (96 atoms): 1,762 s on 16 vCPUs (AMD EPYC).", "single points in PBEsol, RPBE, optB86b-vdW, in our DFT code (96 atoms): 238 s on 8 vCPUs (AMD EPYC).", "relaxations of a reference crystal or molecule in each functional, in our DFT code, 4 runs (2 atoms): 12 to 20 s each on 8 vCPUs (AMD EPYC, Intel Xeon).", "a search for single sites' forms with the learned potential PET-OMat-S 1.0, which only proposes structures (96 atoms): 73 s on 4 vCPUs (AMD EPYC).", "r²SCAN relaxations of one site, in our DFT code (96 atoms): 197 s on 8 vCPUs (AMD EPYC 9755).", "r²SCAN single points at the full cutoff, on the fine mesh with a search for lower electronic states, and on the coarse mesh, in our DFT code (96 atoms): 48 s on one H100.", "single points in PBEsol, RPBE, optB86b-vdW, in our DFT code (96 atoms): 16 s on one H100."]}